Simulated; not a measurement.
{"formula": "CsLiWO4", "space_group": "Cc", "property": "effective masses", "method": {"name": "r²SCAN without spin–orbit coupling or phonons, as the bare bands' conductivity masses, averaged over each edge's carriers at 300 K", "program": "The DFT code and BoltzTraP2 26.3.1", "known_error": "We have no test on bands as narrow as its holes', whose masses depend strongly on the functional, and whose real carriers often hop as small polarons, while in our tests the electrons' masses of 12 semiconductors were 8% off HSE06's."}, "notes": ["A carrier's mass is the harmonic mean over directions.", "The distance to the next band is the least at one k-point, among the states within 0.1 eV of the edge.", "The remaining notes are on the crystal's structure and ground state.", "In a wide-gap oxide of Ti, V, Nb, Ta, Mo or W, the gap in r²SCAN is typically 0 to 15% below the measured edge of absorption, by our tests."], "structure": {"cell": {"a": 10.136, "b": 5.877, "c": 10.285, "beta": 110.13}, "sites": [["Cs", "4a", 0, 0.2359, 0], ["Li", "4a", 0.1209, 0.2444, 0.3725], ["W", "4a", 0.246, 0.2515, 0.7477], ["O", "4a", 0.1415, 0.0409, 0.7902], ["O", "4a", 0.1963, 0.4745, 0.2879], ["O", "4a", 0.2193, 0.2356, 0.5678], ["O", "4a", 0.4264, 0.2056, 0.8448]], "relaxed_in": "r²SCAN", "starting_structure": "a calculated one from the Open Quantum Materials Database"}, "values": {"electron_mass_mₑ": 0.61, "electron_masses_by_direction_mₑ": {"at 17° from c": 0.59, "at 17° from the normal to the bc plane": 0.61, "along b": 0.62}, "electron_density_of_states_mass_mₑ": 0.59, "effective_density_of_conduction_states_at_300_K_per_cm3": 1.1e+19, "conduction_bottom_at": "Γ", "distance_to_the_next_conduction_band_eV": 0.41, "hole_mass_mₑ": 6.7, "hole_masses_by_direction_mₑ": {"at 9° from c": 5.8, "at 9° from the normal to the bc plane": 7.2, "along b": 7.3}, "hole_density_of_states_mass_mₑ": 8.1, "effective_density_of_valence_states_at_300_K_per_cm3": 5.7e+20, "valence_top_at": "Γ", "distance_to_the_next_valence_band_eV": 0.0}, "ground_state": {"method": "r²SCAN", "program": "dft", "energy_above_hull_meV_per_atom": 0, "magnetic_order": "none"}, "run_times": {"this_property": ["r²SCAN single point with band energies, 5 runs (14 atoms, 32 k-points): from 19 s (bands at 260 k-points) to 36 s (bands at 320 k-points) on 16 vCPUs (Intel Xeon), summing to 2.4 min.", "BoltzTraP2, band interpolation and Boltzmann transport (14 atoms, 7 bands, 573 irreducible k-points): 7 s on 4 vCPUs (AMD EPYC).", "Together these used 39 vCPU-minutes."]}}